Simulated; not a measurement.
{"formula": "K2Fe(TeO4)2·2H2O", "space_group": "P-1", "property": "electric field gradients and quadrupole couplings", "method": {"name": "r²SCAN+U (U = 2.5 eV on Fe)", "program": "dft", "known_error": "In our tests on 74 crystals, none a known magnet or with a U, 83 quadrupole couplings lay typically 10% from the measured ones, but small ones can be far off, and in four salts with nearly degenerate d orbitals Fe's Mössbauer splittings were mostly 1.6 to 3 times too large."}, "notes": ["The gradients are for atoms at rest. Vzz is the tensor's principal value of largest size. A coupling is the size of eQVzz/h, for the isotope's tabulated quadrupole moment Q (Stone, IAEA, INDC(NDS)-0833, 2021). A site's number counts its element's sites in the structure's order.", "Spin–orbit coupling is left out, which can move the gradients at and beside Te. In our tests it moved some heavy elements' by next to nothing, and Bi's in Bi₂Se₃ by over half.", "The gradients are those of the magnetic state, whose order, uneven filling of the orbitals or slight distortion can give a site a gradient or an asymmetry that the structure's symmetry forbids. Where it makes a site's atoms differ, the largest is given. An NQR line leaves out the hyperfine field of that order, which would split it.", "Our tests had no ²H. Where water or a CH₃, NH₃ or NH₄ group turns, a measured coupling is an average, and can be far smaller.", "The remaining notes are on the crystal's structure and ground state.", "In our tests on oxides, the gap in r²SCAN with a U missed measured ones by 0.5 eV on average, and was about as often too wide as too narrow.", "r²SCAN+U can choose the wrong magnetic order, or give one to a crystal that really has none."], "caution": "Some of these results are doubtful; see the notes after them.", "structure": {"cell": {"a": 5.889, "b": 6.594, "c": 7.768, "alpha": 113.96, "beta": 96.53, "gamma": 104.2}, "sites": [["K", "2i", 0.2966, 0.6898, 0.2426], ["Fe", "1a", 0, 0, 0], ["H", "2i", 0.1235, 0.0143, 0.6934], ["H", "2i", 0.14, 0.1435, 0.3891], ["Te", "2i", 0.3549, 0.6932, 0.7545], ["O", "2i", 0.0358, 0.9943, 0.2791], ["O", "2i", 0.1134, 0.7047, 0.8863], ["O", "2i", 0.2976, 0.3885, 0.589], ["O", "2i", 0.366, 0.2201, 0.0646], ["O", "2i", 0.3658, 0.8805, 0.635]], "relaxed_in": "r²SCAN+U (U = 2.5 eV on Fe)", "starting_structure": "a calculated one from the Open Quantum Materials Database"}, "values": {"sites": {"K": {"Vzz_1e21_V_per_m2": 1.43, "asymmetry": 0.21, "Vzz_axis": "at 44° to its shortest bond (to O)", "isotope": "39K", "quadrupole_coupling_size_MHz": 2.09, "highest_NQR_line_MHz": 1.05}, "Fe": {"Vzz_1e21_V_per_m2": 17.9, "asymmetry": 0.11}, "H1": {"Vzz_1e21_V_per_m2": 3.54, "asymmetry": 0.1, "isotope": "2H", "quadrupole_coupling_size_MHz": 0.245, "highest_NQR_line_MHz": 0.19}, "H2": {"Vzz_1e21_V_per_m2": 3.15, "asymmetry": 0.12, "isotope": "2H", "quadrupole_coupling_size_MHz": 0.218, "highest_NQR_line_MHz": 0.17}, "Te": {"Vzz_1e21_V_per_m2": -5.1, "asymmetry": 0.87}, "O1": {"Vzz_1e21_V_per_m2": -12.3, "asymmetry": 0.77, "isotope": "17O", "quadrupole_coupling_size_MHz": 7.62, "highest_NQR_line_MHz": 2.09}, "O2": {"Vzz_1e21_V_per_m2": 14.1, "asymmetry": 0.16, "isotope": "17O", "quadrupole_coupling_size_MHz": 8.74, "highest_NQR_line_MHz": 2.61}, "O3": {"Vzz_1e21_V_per_m2": 15.5, "asymmetry": 0.06, "isotope": "17O", "quadrupole_coupling_size_MHz": 9.59, "highest_NQR_line_MHz": 2.87}, "O4": {"Vzz_1e21_V_per_m2": 14.8, "asymmetry": 0.11, "isotope": "17O", "quadrupole_coupling_size_MHz": 9.16, "highest_NQR_line_MHz": 2.74}, "O5": {"Vzz_1e21_V_per_m2": 15.9, "asymmetry": 0.05, "isotope": "17O", "quadrupole_coupling_size_MHz": 9.86, "highest_NQR_line_MHz": 2.96}}}, "ground_state": {"method": "r²SCAN+U", "program": "dft", "energy_above_hull_meV_per_atom": 98, "magnetic_order": "antiferromagnetic"}, "notes_on_the_results": {"notes": ["Where the asymmetry is near 1, Vzz's sign and axis say little.", "The remaining notes are on the crystal's structure and ground state.", "The electrons with a U may settle in several states, and this is the lowest that a search found in this cell."]}, "run_times": {"this_property": ["r²SCAN+U single point with electric field gradients (38 atoms, 84 k-points, spin-polarised): 1.7 min on 16 vCPUs (Intel Xeon)."]}}